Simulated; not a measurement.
{"formula": "Ag2Cr3TaS8", "space_group": "P2/m", "property": "electric field gradients and quadrupole couplings", "method": {"name": "r²SCAN", "program": "dft", "known_error": "In our tests on 74 crystals, none a known magnet or with a U, 83 quadrupole couplings lay typically 10% from the measured ones, but small ones can be far off, and in four salts with nearly degenerate d orbitals Fe's Mössbauer splittings were mostly 1.6 to 3 times too large."}, "notes": ["The gradients are for atoms at rest. Vzz is the tensor's principal value of largest size. A coupling is the size of eQVzz/h, for the isotope's tabulated quadrupole moment Q (Stone, IAEA, INDC(NDS)-0833, 2021). A site's number counts its element's sites in the structure's order.", "Spin–orbit coupling is left out, which can move the gradients at and beside Ta. In our tests it moved some heavy elements' by next to nothing, and Bi's in Bi₂Se₃ by over half.", "The gradients are those of the magnetic state, whose order, uneven filling of the orbitals or slight distortion can give a site a gradient or an asymmetry that the structure's symmetry forbids. Where it makes a site's atoms differ, the largest is given. An NQR line leaves out the hyperfine field of that order, which would split it.", "The remaining notes are on the crystal's structure and ground state.", "r²SCAN can choose the wrong magnetic order, or give one to a crystal that really has none."], "caution": "The crystal's structure or ground state is in some doubt; see the notes after the results.", "values": {"sites": {"Ag": {"Vzz_1e21_V_per_m2": -2.99, "asymmetry": 0.62}, "Cr1": {"Vzz_1e21_V_per_m2": 1.95, "asymmetry": 0.47, "isotope": "53Cr", "quadrupole_coupling_size_MHz": 7.07, "highest_NQR_line_MHz": 3.66}, "Cr2": {"Vzz_1e21_V_per_m2": 0.68, "asymmetry": 0.21, "isotope": "53Cr", "quadrupole_coupling_size_MHz": 2.46, "highest_NQR_line_MHz": 1.24}, "Ta": {"Vzz_1e21_V_per_m2": 5.0, "asymmetry": 0.44, "isotope": "181Ta", "quadrupole_coupling_size_MHz": 383, "highest_NQR_line_MHz": 80.4}, "S1": {"Vzz_1e21_V_per_m2": -2.4, "asymmetry": 0.02, "Vzz_axis": "at 73° to its shortest bond (to Cr)", "isotope": "33S", "quadrupole_coupling_size_MHz": 4.02, "highest_NQR_line_MHz": 2.01}, "S2": {"Vzz_1e21_V_per_m2": 1.98, "asymmetry": 0.79, "Vzz_axis": "along b", "isotope": "33S", "quadrupole_coupling_size_MHz": 3.33, "highest_NQR_line_MHz": 1.83}, "S3": {"Vzz_1e21_V_per_m2": 3.03, "asymmetry": 0.72, "Vzz_axis": "at 36° to its shortest bond (to Cr)", "isotope": "33S", "quadrupole_coupling_size_MHz": 5.08, "highest_NQR_line_MHz": 2.75}}}, "structure": {"cell": {"a": 6.023, "b": 6.927, "c": 6.454, "beta": 90.78}, "sites": [["Ag", "2i", 0, 0.2242, 0], ["Cr", "1g", 0.5, 0, 0.5], ["Cr", "2k", 0, 0.2535, 0.5], ["Ta", "1h", 0.5, 0.5, 0.5], ["S", "2m", 0.1702, 0, 0.7003], ["S", "2n", 0.1708, 0.5, 0.7207], ["S", "4o", 0.3295, 0.2473, 0.2868]], "relaxed_in": "r²SCAN", "starting_structure": "a calculated one from the Materials Project"}, "ground_state": {"method": "r²SCAN", "program": "dft", "energy_above_hull_meV_per_atom": 17, "magnetic_order": "antiferromagnetic"}, "notes_on_the_results": {"notes": ["By Löwdin's projections, S1's p orbital along the axis of Vzz holds 1.60 electrons, and the two across it 1.58 each on average; S2's p orbital along the axis of Vzz holds 1.54 electrons, and the two across it 1.59 each on average; S3's p orbital along the axis of Vzz holds 1.52 electrons, and the two across it 1.57 each on average. These counts move charge from anions to cations, so they compare only between sites with like neighbours, and to about 0.03 electron. In our tests an imbalance of under 0.2 electron followed the gradient poorly.", "The remaining notes are on the crystal's structure and ground state.", "The crystal lies 17 meV per atom above another structure of this formula, one from the Materials Project in space group Pmna.", "Without a U, the gap in r²SCAN of a compound with moments on an open d shell can be several times too narrow."]}, "run_times": {"this_property": ["r²SCAN single point with electric field gradients (28 atoms, 72 k-points, spin-polarised): 81 s on 16 vCPUs (Intel Xeon).", "r²SCAN single point (28 atoms, 72 k-points, spin-polarised): 93 s on 16 vCPUs (Intel Xeon).", "Together these used 46 vCPU-minutes."]}}